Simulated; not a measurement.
{"formula": "Cu2MnSnTe4", "space_group": "I-42m", "property": "magnetocrystalline anisotropy and orbital moments", "method": {"name": "r²SCAN with spin–orbit coupling, in the projected form, by second variation", "program": "dft", "known_error": "On insulators with first-row d³ or high-spin d⁵ ions in our tests, it missed the measured anisotropy by up to 0.35 meV per magnetic atom. On eight of those in the DFT code, second variation missed by up to 0.13 meV, which was half of that crystal's measured value, and gave the wrong sign for one with a tiny anisotropy. r²SCAN has no unique form for spins that can tilt. On 60 random magnets with small cells, in the DFT code but with older PAW data and coarser k-meshes, the spin–orbit part in its multicollinear form, which we trust less, differed from the projected form's by a median of 21%, and had the other sign for 6. In the projected form, second variation came within 10% of self-consistent runs for 56 of the 58 of those that had both."}, "notes": ["These values belong to the calculated collinear order, which may well not be the real one, and another order would have others.", "In the calculated order, spins are opposed in half of the Mn–Mn pairs at 6.14 Å and in half at 7.51 Å. The real crystal's pattern can be another.", "The anisotropy is for 0 K, and includes the dipolar energy. We haven't tested the orbital moments against measurements.", "The remaining notes are on the crystal's structure and ground state.", "The ground state's band edges weren't searched for again with spin–orbit coupling, so its gap with that may be too wide. The ground state's two gaps alone don't show whether spin–orbit coupling has inverted the bands.", "r²SCAN+rVV10 can choose the wrong magnetic order, or give one to a crystal that really has none."], "caution": "The crystal's structure or ground state is in some doubt; see the notes after the results.", "values": {"anisotropy_constant_MJ_per_m3": 0.1, "anisotropy_energy_meV_per_magnetic_atom": 0.15, "easy_axis": "[0 −0.18 1]", "hard_axis": "[0 1 0.05]", "direction_is_clear_of_the_known_error": false, "orbital_moments_μB": {"spins along [0 −0.18 1]": {"Mn": 0.027}, "spins along a": {"Mn": 0.023}}}, "structure": {"cell": {"a": 6.143, "c": 12.247}, "sites": [["Cu", "4d", 0, 0.5, 0.25], ["Mn", "2a", 0, 0, 0], ["Sn", "2b", 0, 0, 0.5], ["Te", "8i", 0.2443, 0.2443, 0.1387]], "relaxed_in": "r²SCAN+rVV10", "starting_structure": "a calculated one from the Materials Project"}, "ground_state": {"method": "r²SCAN+rVV10", "program": "dft", "energy_above_hull_meV_per_atom": 23, "magnetic_order": "antiferromagnetic"}, "notes_on_the_results": {"notes": ["Spin–orbit coupling is added to the collinear state by second variation. In r²SCAN the spin moments within atomic spheres are Mn ±4.32 μB. Without spin–orbit coupling, and on a rough k-mesh, the gap is about 0.3 eV.", "The easiest direction comes out as [0 −0.18 1]. Spins along a cost 0.151 meV per magnetic atom more, and along [0 1 0.05], the hardest, 0.304. The barrier between the first two is K = 0.104 MJ/m³, to within about 0.003 from the k-points and their smearing. In our tests on insulators semilocal functionals have missed by as much as this K, so which direction is easiest is in some doubt. The order has less symmetry than the crystal, and this is for the domain whose spins are reversed by the shortest step along b and kept by that along a.", "In meV per magnetic atom, the energy along a less that along [0 −0.18 1] is made of +0.164 from spin–orbit coupling in second variation and −0.013 from the dipolar fields between the atoms (without a sample's shape). Half the change in each element's spin–orbit energy is Cu +0.008, Mn +0.211, Sn +0.002, Te −0.071. That splits what two elements cause together equally between them, and would add up to the first part if second order were exact.", "Orbital moments are means over a site's atoms, projected on orthogonalised (Löwdin) atomic orbitals, in second variation, and positive where parallel to the atom's spin.", "The dipolar part is summed over the spin density of the run without spin–orbit coupling. It leaves out each atom's field on itself, taking an atom to be all the points that lie nearest to it. With touching spheres as the atoms, it would be −0.014 meV per magnetic atom, in place of −0.013.", "In its projected form, r²SCAN sees the spin density only along the direction that is being tested, so a tilt of the spins away from that direction has no exchange field.", "The finest k-mesh has 400 points, with a smearing of 0.05 eV. The directions are compared by their free energies at that smearing. The PAW data and the cutoff, of 528 eV, are the defaults of the DFT code.", "The remaining notes are on the crystal's structure and ground state.", "Calculated moments can open a gap as narrow as this crystal's in one that is really a metal, as r²SCAN's do in TaSe₂, though a real gap may also be wider."]}, "run_times": {"this_property": ["r²SCAN single point (16 atoms, 50 k-points, spin-polarised): 28 s on 8 vCPUs (Intel Xeon).", "NumPy and SciPy, dipolar sum over the spin density: 7 s on 8 vCPUs (Intel Xeon).", "r²SCAN single point with force-theorem magnetic anisotropy, continued from the converged state, 2 runs (16 atoms, 50 k-points, spin-polarised): 1.8 min and 6.1 min (400-point k-mesh for the non-self-consistent bands) on 8 vCPUs (Intel Xeon).", "Together these used 68 vCPU-minutes."]}}